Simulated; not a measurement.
{"formula": "CsAgCeCl6", "space_group": "P-31c", "property": "band gap", "method": {"name": "HSE06, without phonons or spin–orbit coupling, but for the values that name the coupling", "program": "dft", "known_error": "In our three tests on gaps that end in an empty f level, HSE06 without spin–orbit coupling lay 0 to 1.1 eV above the measured optical gap."}, "notes": ["HSE06's band edges were sought on its k-mesh, at points where the ground state's bands lie at or near their edges, and where its own levels pointed to a narrower gap. So a place that symmetry doesn't fix is usually taken from those bands, and is only rough.", "The change that spin–orbit coupling makes to the gap is from HSE06 made self-consistent with it.", "Coordinates of k are in the reciprocal axes of the conventional cell."], "structure": {"cell": {"a": 6.751, "c": 15.987}, "sites": [["Cs", "2b", 0, 0, 0], ["Ag", "2c", "1/3", "2/3", 0.25], ["Ce", "2d", "2/3", "1/3", 0.25], ["Cl", "12i", 0.0091, 0.36, 0.6526]], "relaxed_in": "r²SCAN+rVV10", "starting_structure": "a calculated one from the Alexandria database"}, "values": {"band_gap_eV": 2.09, "gap_type": "direct", "valence_top_at": "near k = (0.66, −0.33, 0.36)", "conduction_bottom_at": "near k = (0.66, −0.33, 0.36)", "least_direct_gap_eV": 2.09, "band_gap_with_spin_orbit_eV": 1.93, "least_direct_gap_with_spin_orbit_eV": 1.93}, "ground_state": {"method": "r²SCAN+rVV10", "program": "dft", "energy_above_hull_meV_per_atom": 59, "band_gap_eV": 0.79, "magnetic_order": "none"}, "notes_on_the_results": {"notes": ["The conduction bands are as low at Γ, to within 0.01 eV."]}, "run_times": {"this_property": ["HSE06 single point with band energies (18 atoms, 32 k-points, bands at 1 k-point): 94 s on 32 vCPUs (AMD EPYC).", "HSE06 single point with band energies (18 atoms, 12 k-points, bands at 2 k-points): 1.7 min on 16 vCPUs (AMD EPYC).", "r²SCAN+SOC single point with band energies (18 atoms, 32 k-points, with a search for the band edges over many further k-points): 21 s on 16 vCPUs (AMD EPYC).", "HSE06+SOC single point with band energies (18 atoms, 12 k-points, bands at 1 k-point): 7.0 min on 32 vCPUs (AMD EPYC).", "r²SCAN single point, 2 runs (18 atoms): 14 s (32 k-points) and 21 s (75 k-points) on 4 vCPUs (AMD EPYC).", "r²SCAN single point with band energies, 2 runs (18 atoms, 48 k-points): 10 s (bands at 16 k-points) and 12 s (bands at 36 k-points) on 16 vCPUs (AMD EPYC).", "Together these used 5.3 vCPU-hours."]}}